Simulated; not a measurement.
{"what": "Modifying a surface, as before an etch: added H, on bare Ir(100)", "coverage": "16 H atoms in the cell, which is 13.6 per nm², or 1 for each (1×1) cell of the unreconstructed face", "series": "The coverage changes, through 1, 4, 8, 12, 16, 24 and 32 in the cell.", "method": "Plane-wave PAW DFT in our DFT code, with a smooth cutoff centred on 570 eV, a Γ-centred 3×3 mesh, a dipole correction, and Gaussian smearing of 0.2 eV, extrapolated to zero. Slabs and gases were relaxed in r²SCAN+rVV10. RPBE and rev-vdW-DF2 are single points on the r²SCAN+rVV10 structures and lattice, and of those only rev-vdW-DF2 has dispersion. The cell keeps the untreated lattice, so a modified layer can be strained. Energies have no zero-point, thermal or spin–orbit terms, and none is a barrier. Each slab's energy had a search for lower electronic states, spin-polarised ones included. Each gas is the lowest of a few shapes, in each functional's own lowest spin, which needn't be the measured ground state.", "starting_surface": "Ir₈₀, over 117.6 Å². The slab was cut from the bulk crystal, with 5 atomic layers. The lowest 2 are held at the bulk's places. It lacks any reconstruction that needs a larger cell or another number of atoms, which the real clean face can have.", "search": "Basin hopping with short anneals, on the learned potentials PET-MAD-XS and PET-MAD-S (1.6), which have no spin, tried 31,944 structures, with the added atoms on the surface, in its bonds and beneath it. The lowest structures with other added elements were also tried here, first on a learned potential. The surface's own atoms could move, but none was added or lost. A structure didn't count if a molecule had come off (but for a hydride that hydrogen bonds hold), if two like added atoms had bonded, if one lay among the held atoms, or if it stood over 6 Å above the starting top. DFT calculated 16 of them and relaxed 3, with PET-MAD-S choosing the optimiser's steps. DFT ranked them without spin, apart from the few that had a search for lower states. The lowest in this cell needn't be the real surface's form, nor one that it can reach.", "known_errors": "This kind's check against measurements passed for structures, and missed for energies and levels. In r²SCAN+rVV10, 25 bond lengths of adatoms on metals, Si and Ge were off by a mean 1.3% (0.03 Å), and the commonest site was right in all 30 layers, though for I on Ni(100) the lowest structure was a rebuilt one, and not the measured overlayer. It overbound H, O, Cl and I on metals by a mean 12% of the bond to the free atom (0.41 eV in 14 cases, against a mark of 8%), and by 28% in the four with a halogen. On those 14, rev-vdW-DF2 erred by 12% and RPBE by 5%. They take the lowest calculated coverage, which can be below the measured one. In r²SCAN+rVV10, eight changes of a work function, ionisation energy or electron affinity were off by a mean 38% (0.51 eV, against a mark of 25%), and 11 of 12 measured signs were right. The largest error was 87% (2.6 eV), for O on diamond, where the search found a rebuilt layer that the real surface needn't have. Against nine measured enthalpies of reactions among main-group gases, the bare electronic energies were off by a mean 2% (0.16 eV) in r²SCAN+rVV10, 8% in RPBE, 5% in rev-vdW-DF2 and 2% in HSE06. Against four of tungsten's fluorides, which also lack spin–orbit coupling, r²SCAN+rVV10 overbound by a mean 7% (0.9 eV). Removal energies haven't been checked against measurements, and aren't etch rates. They can jump by several eV between coverages, with how well the hole heals. Of about 1,600 whose remaining atoms another calculation also reached, a fifth were over 10% lower with the rest in its lowest known form. RPBE's removal energies can be far below the others'. In one test each on Si, TiN and HfO₂, relaxing the slabs in RPBE at its own volume raised them by 1, 5 and 19% (up to 0.65 eV), which closed under a fifth of that difference. A second search, twice as hard and from another seed, ended over 0.05 eV a cell above or below the first in 3 of 78 plain overlayers, and in 33 of 76 rebuilt layers. Those 33 differed by a median 3% of the mean reaction energy (0.04 eV), and four by over 10%. On the same structures and one k-point, VASP differed from our DFT code by a mean 0.7% in both 173 reaction energies (0.01 eV) and 100 removal energies (0.03 eV).", "lowest_structure_in_r²SCAN+rVV10": "The added atoms lie on the surface, and break none of its back bonds.", "reaction_energies_eV (negative is downhill)": [{"reaction": "1/2 H₂(g) → H(surface)", "mean_from_the_starting_surface": {"r²SCAN+rVV10": -0.82, "RPBE": -0.53, "rev-vdW-DF2": -0.67}, "methods_on_its_sign": "they agree", "mean_from_12_to_16_in_the_cell": {"r²SCAN+rVV10": -0.84, "RPBE": -0.55, "rev-vdW-DF2": -0.69}}, {"reaction": "H(g) → H(surface)", "mean_from_the_starting_surface": {"r²SCAN+rVV10": -3.16, "RPBE": -2.82, "rev-vdW-DF2": -3.1}, "methods_on_its_sign": "they agree"}], "taking_off_an_atom": {"about": "The energy to take one atom of the surface into the gas, alone or with ligands from within 5 Å. PET-MAD-S ranked up to 12 unlike atoms that have enough within that reach, mostly with only their own and the nearest others, and DFT relaxed what the easiest of those left behind. That had no further search, so each value is an upper bound on its reaction's energy in this cell. A lone atom was taken from a modified site. Bonds and moves are net changes, since a like atom can drop into the hole. Only these products were tried.", "from_this_surface": [{"leaves_as": "Ir(g)", "its_unpaired_electrons_in_r²SCAN+rVV10": 3, "energy_eV": {"r²SCAN+rVV10": 8.77, "RPBE": 7.43, "rev-vdW-DF2": 8.81}, "methods_on_the_sign": "they agree", "bonds_cut": {"Ir–Ir": 8, "Ir–H": 2}, "atoms_tried": 1, "largest_move_of_the_rest_Å": 0.4}], "from_the_starting_surface": [{"leaves_as": "Ir(g)", "its_unpaired_electrons_in_r²SCAN+rVV10": 3, "energy_eV": {"r²SCAN+rVV10": 8.32, "RPBE": 7.08, "rev-vdW-DF2": 8.44}, "methods_on_the_sign": "they agree", "bonds_cut": {"Ir–Ir": 8}, "atoms_tried": 1, "largest_move_of_the_rest_Å": 0.06}]}, "the_modified_layer": {"about": "All in r²SCAN+rVV10, as means over each group. For the surface's own atoms, two numbers are the values before and after the modification. Bonds are judged by distance. A back bond joins two of the starting surface's atoms, other than H and terminal groups, and counts as broken once it's 25% longer or another atom has gone into it. ICOHP (more negative for a stronger covalent bond, and not a bond energy) and the bond order ICOBI come from our DFT code's own, still provisional projection, and compare only between bonds of the same elements. Bader's charges are left out where their basins are in doubt. Löwdin's depend on the projection, and show only trends.", "added_atoms": [{"atoms": "16 H, bonded to 2 Ir", "height_over_those_Å": 1.16, "Bader_charge_e": -0.14, "Löwdin_charge_e": -0.14, "H–Ir": {"length_Å": 1.786, "ICOHP_eV": -2.22, "ICOBI": 0.32}}], "lowest_and_highest_added_atom_over_the_starting_top_Å": [1.2, 1.2], "mean_distance_to_the_nearest_like_added_atom_Å": {"H": 2.71}, "the_surface's_atoms": [{"atoms": "16 Ir, bonded to 2 H of the added atoms", "rise_Å": 0.04, "Bader_charge_e": [-0.06, 0.12], "change_of_Löwdin_charge_e": 0.16, "back_bonds_an_atom": {"before": 8.0, "kept": 8.0}, "kept_back_bonds": {"to": "Ir", "length_Å": [2.673, 2.687], "ICOHP_eV": [-1.62, -1.45], "ICOBI": [0.297, 0.248]}}], "broken_back_bonds_in_the_cell": 0}, "levels_eV": {"work_function_before_and_after": {"r²SCAN+rVV10": [5.73, 5.62], "RPBE": [5.4, 5.33], "rev-vdW-DF2": [5.8, 5.65]}, "its_change": {"r²SCAN+rVV10": -0.12, "RPBE": -0.07, "rev-vdW-DF2": -0.16}}, "other_structures": {"others_that_r²SCAN+rVV10_relaxed_to_within_0.01_to_0.2_eV_a_cell": 0, "some_with_other_sites_or_bonds (which needn't be the next lowest)": [{"r²SCAN+rVV10_energy_above_this_one_eV_a_cell": 1.84, "added_atoms": "15 H bonded to 2 Ir; 1 H bonded to 6 Ir, with at least one of those over 0.6 Å above it. Broken bonds of the surface's own: 0."}]}, "structure": {"about": "Relaxed in r²SCAN+rVV10, in Cartesian Å, and without its 32 deepest atoms.", "cell": [[10.844, 0.0, 0.0], [0.0, 10.844, 0.0], [0.0, 0.0, 27.0]], "added": ["H 8.13 6.78 10.79", "H 2.71 6.78 10.79", "H 8.13 4.07 10.79", "H 5.42 4.07 10.79", "H 2.71 4.07 10.79", "H 5.42 1.36 10.79", "H 2.71 1.36 10.79", "H 8.13 9.49 10.79", "H 10.84 9.49 10.79", "H 5.42 9.49 10.79", "H 10.84 6.78 10.79", "H 2.71 9.49 10.79", "H 5.42 6.78 10.79", "H 8.13 1.36 10.79", "H 10.84 4.07 10.79", "H 0.00 1.36 10.79"], "others": ["Ir 6.78 6.78 9.62", "Ir 6.78 9.49 9.62", "Ir 9.49 6.78 9.62", "Ir 9.49 9.49 9.62", "Ir 1.36 6.78 9.62", "Ir 1.36 9.49 9.62", "Ir 4.07 6.78 9.62", "Ir 4.07 9.49 9.62", "Ir 6.78 1.36 9.62", "Ir 6.78 4.07 9.62", "Ir 9.49 1.36 9.62", "Ir 9.49 4.07 9.62", "Ir 1.36 1.36 9.62", "Ir 1.36 4.07 9.62", "Ir 4.07 1.36 9.62", "Ir 4.07 4.07 9.62", "Ir 5.42 5.42 7.77", "Ir 5.42 8.13 7.77", "Ir 2.71 5.42 7.77", "Ir 8.13 5.42 7.77", "Ir 8.13 8.13 7.77", "Ir 0.00 5.42 7.77", "Ir 0.00 8.13 7.77", "Ir 2.71 8.13 7.77", "Ir 5.42 10.84 7.77", "Ir 5.42 2.71 7.77", "Ir 8.13 10.84 7.77", "Ir 8.13 2.71 7.77", "Ir 0.00 10.84 7.77", "Ir 0.00 2.71 7.77", "Ir 2.71 10.84 7.77", "Ir 2.71 2.71 7.77", "Ir 4.07 4.07 5.84", "Ir 4.07 6.78 5.84", "Ir 6.78 4.07 5.84", "Ir 6.78 6.78 5.84", "Ir 9.49 4.07 5.84", "Ir 9.49 6.78 5.84", "Ir 1.36 4.07 5.84", "Ir 1.36 6.78 5.84", "Ir 4.07 9.49 5.84", "Ir 4.07 1.36 5.84", "Ir 6.78 9.49 5.84", "Ir 6.78 1.36 5.84", "Ir 9.49 9.49 5.84", "Ir 9.49 1.36 5.84", "Ir 1.36 9.49 5.84", "Ir 1.36 1.36 5.84"]}, "run_times": ["r²SCAN+rVV10 relaxation of the starting surface in our DFT code, with other functionals' single points (80 atoms): 6,289 s on 16 vCPUs (Intel Xeon).", "r²SCAN+rVV10 relaxations of a gas in our DFT code, with other functionals' single points, 3 runs (1 to 2 atoms): 29 to 1,211 s each on 8 vCPUs (AMD EPYC).", "relaxations with the treatment undone, on the learned potential PET-MAD-S (1.6): 18 s on 32 vCPUs (AMD EPYC 9755).", "r²SCAN+rVV10 relaxations of the surfaces that products leave behind, in our DFT code, with other functionals' single points, 2 runs (79 to 95 atoms): 1,375 to 1,427 s each on 32 vCPUs (AMD EPYC, Intel Xeon).", "basin hopping on the learned potentials PET-MAD-XS and PET-MAD-S (1.6), 2 runs (96 atoms): 3,272 to 3,372 s each on 16 vCPUs (AMD EPYC).", "r²SCAN+rVV10 relaxations of a coverage's candidates in our DFT code, with other functionals' single points (96 atoms): 8,280 s on 32 vCPUs (Intel Xeon).", "relaxations with a learned potential, and not DFT (96 atoms): 1 s on one shared H100."]}